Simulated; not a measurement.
{"formula": "LaGaTe2", "space_group": "P2_1/m", "property": "self-trapping of a carrier as a small polaron", "of": {"carrier": "hole"}, "method": {"name": "r²SCAN+rVV10 supercell at one k-point, searched from several distortions in PBEsol, with the carrier's self-interaction avoided by taking its energy from an orbital of the distorted, neutral cell and its forces from a run with a twentieth of it", "program": "VASP 6.6.1, with our DFT code for the permittivities", "known_error": "In 34 cases in oxides and halides, of which only three were free holes, it agreed with measurement on whether a carrier traps itself."}, "notes": ["The values leave out spin–orbit coupling.", "The remaining notes are on the crystal's structure and ground state.", "The gap in r²SCAN+rVV10 is typically 20 to 30% too narrow, by our tests."], "values": {"trapping_energy_eV": 0.0}, "structure": {"cell": {"a": 6.293, "b": 4.503, "c": 8.839, "beta": 110.32}, "sites": [["La", "2e", 0.1359, 0.25, 0.2919], ["Ga", "2e", 0.2663, 0.25, 0.8125], ["Te", "2e", 0.7043, 0.25, 0.4207], ["Te", "2e", 0.7241, 0.25, 0.9306]], "relaxed_in": "r²SCAN+rVV10", "starting_structure": "a calculated one from the Alexandria database"}, "ground_state": {"method": "r²SCAN+rVV10", "program": "our DFT code", "energy_above_hull_meV_per_atom": 23, "magnetic_order": "none"}, "notes_on_the_results": {"notes": ["The supercell has 48 atoms, and its images lie 11.0 Å apart. In that cell, at one mean-value k-point, away from Γ, VASP relaxed four starting distortions with PBEsol, in which none bound the hole, and then the likeliest of them with r²SCAN+rVV10. In r²SCAN+rVV10, at that k-point, the undistorted cell's highest filled orbital is 52% on Te, 33% on Ga and 14% on La, counting only what lies within spheres about the atoms.", "No self-trapped hole was found. From the likeliest starting structure it spread too far to count as localised in both functionals, even when the forces that it exerts on the atoms were artificially increased. So the trapping energy is given as 0. A large polaron, wider than the cell, isn't ruled out.", "A starting distortion around a single atom was calculated for Te, Ga and La. A lower state may have been missed, since the starting structures covered one of the two sites of Te."]}, "run_times": {"this_property": ["Our DFT code, r²SCAN single point, 2 runs (8 atoms): 6 s (36 k-points) and 18 s (160 k-points) on 4 vCPUs (Intel Xeon).", "Our DFT code, r²SCAN single point with band energies, 4 runs (8 atoms, 36 k-points): from 8 s (bands at 20 k-points) to 18 s (bands at 110 k-points) on 4 vCPUs, summing to 52 s.", "Our DFT code, r²SCAN single point with band energies (8 atoms, 36 k-points, bands at 46 k-points): 5 s on 16 vCPUs (AMD EPYC).", "Our DFT code, r²SCAN DFPT Γ-point phonons, permittivity and Born charges with their ground state (8 atoms, 96 k-points, 288-point k-mesh for the density and further k-points of its own for the field's response): 99 s on 16 vCPUs (AMD EPYC).", "pydefect, finite-size charge corrections: 2 s on 4 vCPUs (Intel Xeon)."]}}